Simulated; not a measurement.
{"formula": "C18H13BrSe", "space_group": "P-1", "property": "band gap", "method": {"name": "HSE06, without phonons or spin–orbit coupling, but for the values that name the coupling", "program": "dft", "known_error": ""}, "notes": ["Coordinates of k are in the reciprocal axes of the conventional cell."], "values": {"band_gap_eV": 3.28, "gap_type": "direct", "valence_top_at": "zone-boundary point k = (0, 0.5, 0)", "conduction_bottom_at": "zone-boundary point k = (0, 0.5, 0)", "least_direct_gap_eV": 3.28, "band_gap_with_spin_orbit_eV": 3.28}, "structure": {"cell": {"a": 5.562, "b": 10.995, "c": 11.411, "alpha": 98.05, "beta": 95.16, "gamma": 98.34}, "sites": [["C", "2i", 0.0242, 0.2713, 0.0318], ["C", "2i", 0.0355, 0.1963, 0.122], ["C", "2i", 0.0698, 0.8863, 0.7045], ["C", "2i", 0.0917, 0.0311, 0.2759], ["C", "2i", 0.1023, 0.7948, 0.7786], ["C", "2i", 0.1304, 0.642, 0.961], ["C", "2i", 0.1961, 0.2371, 0.9422], ["C", "2i", 0.1995, 0.1115, 0.1007], ["C", "2i", 0.2313, 0.0298, 0.1789], ["C", "2i", 0.2456, 0.6965, 0.7692], ["C", "2i", 0.2599, 0.6262, 0.8608], ["C", "2i", 0.2699, 0.3867, 0.6104], ["C", "2i", 0.2853, 0.6491, 0.277], ["C", "2i", 0.3105, 0.2676, 0.6253], ["C", "2i", 0.3119, 0.1298, 0.988], ["C", "2i", 0.3241, 0.5297, 0.2916], ["C", "2i", 0.4526, 0.488, 0.6532], ["C", "2i", 0.4684, 0.7502, 0.3179], ["H", "2i", 0.1, 0.2071, 0.8527], ["H", "2i", 0.1091, 0.9648, 0.3368], ["H", "2i", 0.0983, 0.4003, 0.5648], ["H", "2i", 0.1536, 0.584, 0.0293], ["H", "2i", 0.1103, 0.6626, 0.2352], ["H", "2i", 0.1703, 0.1884, 0.5904], ["H", "2i", 0.1815, 0.4506, 0.2607], ["H", "2i", 0.2713, 0.0445, 0.9228], ["H", "2i", 0.3355, 0.3164, 0.936], ["H", "2i", 0.3568, 0.9635, 0.1668], ["H", "2i", 0.3734, 0.5539, 0.8545], ["H", "2i", 0.4394, 0.8437, 0.3072], ["H", "2i", 0.5109, 0.1536, 0.0056], ["Se", "2i", 0.4035, 0.6529, 0.6287], ["Br", "2i", 0.2611, 0.908, 0.5758]], "relaxed_in": "r²SCAN+rVV10", "starting_structure": "a measured one from the Crystallography Open Database"}, "ground_state": {"method": "r²SCAN+rVV10", "program": "dft", "energy_above_hull_meV_per_atom": 177, "band_gap_eV": 2.61, "magnetic_order": "none"}, "notes_on_the_results": {"notes": ["The conduction bands are as low at a point near k = (0.48, −0.38, 0.4), to within 0.01 eV.", "Spin–orbit coupling doesn't change the gap in r²SCAN on this structure, and so is taken not to change HSE06's."]}, "run_times": {"this_property": ["HSE06 single point with band energies (66 atoms, 16 k-points, bands at 6 k-points): 67 s on 32 vCPUs (Intel Xeon).", "r²SCAN single point, 2 runs (66 atoms): 18 s (16 k-points) and 47 s (63 k-points) on 16 vCPUs (Intel Xeon).", "r²SCAN single point with band energies, 3 runs (66 atoms, 16 k-points): from 20 s (bands at 30 k-points) to 36 s (bands at 46 k-points) on 16 vCPUs (Intel Xeon), summing to 84 s.", "r²SCAN+SOC single point with band energies (66 atoms, 16 k-points, with a search for the band edges over many further k-points): 57 s on 16 vCPUs (Intel Xeon).", "Together these used 91 vCPU-minutes.", "Of these, the runs added for a study of the band edges with spin–orbit coupling (methods run: r²SCAN, r²SCAN+SOC) used 55 vCPU-minutes.", "A calculation may also rest on runs that weren't added for it."]}}